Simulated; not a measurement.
{"material": "P4/nmm InBi(001) on Fm-3m CaSe(100)", "family": "metals on semiconductors and insulators", "design": {"substrate": "CaSe", "film": "InBi", "fit": 1}, "method": "One abrupt interface between two stoichiometric slabs in vacuum, at 0 K, with the film strained to the substrate. Indices are on the axes of each space group's standard setting. Each crystal was relaxed beforehand in r²SCAN+rVV10 in VASP. The learned potential PET-MAD ranked its faces and endings, and with D3 chose the arrangement, and but for magnetic metals and some other magnets set the film's thinning and inner displacements and each slab's far face, which DFT holds as they are. r²SCAN+rVV10 in our DFT code (PAW, 480 eV, dipole correction) relaxed up to 6 Å on each side of the interface, and the same atoms of each slab alone, for up to three pairs of endings. The values are those of the pair with the highest work of separation less the cost of its two cuts, which is the potential's less what the bare slabs gain in DFT. Band edges are those of the unstrained bulk crystals in HSE06, plus any spin–orbit shift from r²SCAN in VASP, lined up by the atoms' potentials in each slab's middle, and followed to the interface along any field there.", "check_against_measurements": {"summary": "The barriers were compared with published measurements on 249 pairs, whatever face was measured and with a pair's two barriers related by its measured gap, and were 0.45 eV off for electrons and 0.53 for holes (root mean square), with the largest misses on wide gaps. Their differences between two substrates under one metal beat predicting none, though for electrons only narrowly without the gaps of over 5 eV, but those between two metals on one substrate didn't: they were 0.44 eV off against 0.38, though 70% of those measured at 0.2 eV or more had the right sign. The works were compared with those of 62 pairs, mostly from liquid drops on ceramics or glass and then raised by 28% (the median by which the solid metals' calculated surface energies exceed their liquids' measured surface tensions), and were 0.76 J/m² too high on average, most of all on nitrides, SiC and diamond, and their differences were worse than predicting none (1.04 against 0.54 J/m²). The dipole is unchecked. Where two metals' barriers were calculated to differ by 0.65 eV or more, the measured difference was typically a third of that, so a ranking of metals is the calculation's, and may not hold in real contacts. The 25 electron barriers that were calculated at 0.6 eV or less, with 1.5 eV or more for holes, were 0.5 eV too low on average. About a fifth of the library was added after this comparison: most of its magnets, ordered alloys and semimetals, every crystal of over 24 atoms, and those with Pr, Nd or a noble gas. Eleven electron barriers with those metals, seven of them Cr's, were then 0.77 eV off, or 0.43 without Cr on BN, which was 2.2 eV too low. Three more were stopped unfinished.", "properties": {"electron barrier": {"bar": "missed, with an error in a change of substrate of 0.63 eV, against a bar of 0.40 and 1.31 for predicting no change", "least_change_taken_as_resolved": "0.65 eV"}, "hole barrier": {"bar": "missed, with an error in a change of substrate of 0.80 eV, against a bar of 0.40 and 1.71 for predicting no change", "least_change_taken_as_resolved": "0.8 eV"}}, "failed": {"a barrier's change between two metals on one substrate": "an error of 0.44 eV, against a bar of 0.40 and 0.38 for predicting no change", "work of separation": "an error in a change of 1.04 J/m², against a bar of 0.45 and 0.54 for predicting no change"}}, "known_limit": "Against measurements of liquid metals on crystals with a gap, this method's works of separation did worse than predicting no change. They are those of ideal, clean faces, and can be many times the measured ones, above all on diamond, SiC and nitrides. Our DFT code often warns that a k-mesh, which is shifted off Γ, lacks the crystal's symmetry. For 107 bulk crystals with that warning, the HSE06 gaps were within 0.1 eV of VASP's. Its effect on the slabs is untested.", "warnings": ["Nothing tests how far the two crystals would react in time, or whether this interface could be grown. Other faces, endings or oxygen contents can give very different values."], "caution": "Some of these results are doubtful; see the notes after them.", "substrate": {"formula": "CaSe", "space_group": "Fm-3m", "lattice_lengths_A": [5.92, 5.92, 5.92], "face": "(100)", "cells_in_the_ending": 1, "outer_planes_before_relaxing": "CaSe, CaSe at 3.0 Å", "on_the_relaxed_bare_face": "each element's outermost atom lies at a depth of 0.0 Å for Se and 0.1 Å for Ca", "hse06_gap_eV": 2.85, "r2scan_rvv10_gap_without_spin_orbit_coupling_eV": 2.46, "spin_orbit_coupling_included": true, "bare_ionisation_energy_eV": 5.03, "bare_electron_affinity_eV": 2.19}, "film": {"formula": "InBi", "space_group": "P4/nmm", "lattice_lengths_A": [4.867, 4.867, 5.165], "face": "(001)", "cells_in_the_ending": 1, "outer_planes_before_relaxing": "Bi, In₂ at 1.9 Å", "on_the_relaxed_bare_face": "each element's outermost atom lies at a depth of 0.0 Å for Bi and 1.9 Å for In", "note": "The lattice lengths are the unstrained crystal's, and the bare levels the strained film's.", "bare_work_function_eV": 4.26}, "fit": "4 cells of InBi(001) on 5 of CaSe(100), with [010] along [01-3], in 87.6 Å² and 118 atoms; the film is strained by −3.8% and −3.8% in the plane and +8.2% along its normal", "values": {"electron_barrier_eV": 1.74, "hole_barrier_eV": 1.1, "work_of_separation_J_per_m2": 0.29, "shortest_distance_across_A": 3.51, "interface_dipole_eV": 0.33}, "standard_errors": {}, "definitions": {"electron_barrier_eV": "The substrate's conduction edge less the Fermi level.", "hole_barrier_eV": "The Fermi level less the substrate's valence edge.", "work_of_separation_J_per_m2": "The energy to part the interface into two relaxed slabs, with the film still strained.", "shortest_distance_across_A": "The shortest distance between an atom of the substrate and one of the film.", "interface_dipole_eV": "How far joining raises the film's levels against the substrate's, from where a common vacuum level puts them."}, "search": ["the learned potential PET-MAD, with D3's dispersion, relaxed 32 placings, and has a work of separation of 0.32 J/m² for this one", "CaSe ends, before relaxing and in one cell of its face, in CaSe, CaSe at 3.0 Å", "InBi ends, before relaxing and in one cell of its face, in Bi, In₂ at 1.9 Å"], "other_endings": [], "bonding": "shortest distance across 3.51 Å (Bi–Se, the film's atom first); contacts within 1.17 times their covalent radii and 0.7 Å of both atoms' shortest: Bi–Ca 4.6 per nm² at 3.57–3.65 Å", "structure": {"cell_A": [[4.186, 8.373, 0.0], [-8.373, 4.186, 0.0], [0.0, 0.0, 50.4]], "symbols": "Ca Se Ca Se Ca Se Ca Se Ca Se Ca Se Ca Se Ca Se Ca Se Ca Se Ca Se Ca Se Ca Se Ca Se Ca Se Ca Se Ca Se Ca Se Ca Se Ca Se Ca Se Ca Se Ca Se Ca Se Ca Se Ca Se Ca Se Ca Se Ca Se Ca Se Ca Se Ca Se Ca Se Ca Se Ca Se Bi In In Bi Bi In In Bi Bi In In Bi Bi In In Bi Bi In In Bi Bi In In Bi Bi In In Bi Bi In In Bi Bi In In Bi Bi In In Bi Bi In In Bi Bi In In Bi", "substrate_atoms": 70, "positions_from_the_learned_potential_A": [[-4.19, 4.19, 7.34], [-2.09, 6.28, 7.22], [-2.09, 6.28, 10.19], [-4.19, 4.19, 10.23], [-4.19, 4.19, 13.17], [-2.09, 6.28, 13.17], [-2.09, 6.28, 16.13], [-4.19, 4.19, 16.13], [-4.19, 4.19, 19.09], [-2.09, 6.28, 19.09], [-2.09, 6.27, 22.06], [-4.19, 4.19, 22.04], [-4.19, 4.19, 24.96], [-2.06, 6.26, 25.0], [-4.19, 8.37, 7.34], [-2.09, 10.46, 7.22], [-2.09, 10.47, 10.19], [-4.19, 8.37, 10.23], [-4.19, 8.37, 13.17], [-2.09, 10.47, 13.17], [-2.09, 10.47, 16.13], [-4.19, 8.37, 16.13], [-4.19, 8.37, 19.09], [-2.09, 10.47, 19.09], [-2.1, 10.47, 22.06], [-4.18, 8.37, 22.04], [-4.18, 8.36, 24.96], [-2.11, 10.45, 25.0], [-4.19, 12.56, 7.34], [-6.28, 6.28, 7.22], [-6.28, 6.28, 10.19], [4.18, 8.37, 10.23], [0.0, 0.0, 13.17], [-6.28, 6.28, 13.17], [-6.28, 6.28, 16.13], [0.0, 0.0, 16.13], [0.0, 0.0, 19.09], [-6.28, 6.28, 19.09], [-6.28, 6.28, 22.08], [0.0, 0.01, 22.04], [-8.37, 4.2, 24.96], [-6.28, 6.28, 25.05], [0.0, 4.19, 7.34], [2.09, 6.28, 7.22], [2.09, 6.28, 10.19], [-0.0, 4.19, 10.23], [0.0, 4.19, 13.17], [2.09, 6.28, 13.17], [2.09, 6.28, 16.13], [0.0, 4.19, 16.13], [0.0, 4.19, 19.09], [2.09, 6.28, 19.09], [2.1, 6.28, 22.06], [0.01, 4.19, 22.04], [0.01, 4.18, 24.97], [2.11, 6.31, 24.99], [0.0, 8.37, 7.34], [-2.09, 2.09, 7.22], [-2.09, 2.09, 10.19], [-0.0, 8.37, 10.23], [0.0, 8.37, 13.17], [-2.09, 2.09, 13.17], [-2.09, 2.09, 16.13], [0.0, 8.37, 16.13], [0.0, 8.37, 19.09], [-2.09, 2.09, 19.09], [-2.09, 2.1, 22.06], [0.0, 8.37, 22.02], [0.0, 8.38, 24.9], [-2.12, 2.11, 25.0], [-4.07, 10.52, 43.18], [-5.12, 8.42, 41.28], [-1.98, 9.46, 41.28], [-3.03, 7.37, 39.32], [-4.07, 10.51, 37.7], [-5.12, 8.41, 35.73], [-1.98, 9.46, 35.72], [-3.03, 7.37, 33.75], [-4.07, 10.51, 32.1], [-5.12, 8.39, 30.16], [-1.99, 9.47, 30.12], [-3.05, 7.4, 28.24], [-6.16, 6.33, 43.18], [-7.21, 4.24, 41.28], [-4.08, 5.27, 41.28], [-5.13, 3.19, 39.32], [-6.16, 6.32, 37.7], [-7.21, 4.23, 35.73], [-4.07, 5.27, 35.72], [-5.12, 3.18, 33.75], [-6.14, 6.31, 32.17], [-7.23, 4.27, 30.17], [-4.08, 5.29, 30.16], [-5.15, 3.25, 28.25], [0.12, 8.42, 43.18], [-0.94, 6.33, 41.28], [2.2, 7.37, 41.28], [1.15, 5.28, 39.32], [0.12, 8.41, 37.7], [-0.93, 6.32, 35.73], [2.21, 7.37, 35.72], [1.16, 5.27, 33.75], [0.11, 8.38, 32.04], [-0.93, 6.28, 30.1], [2.24, 7.38, 30.1], [1.17, 5.27, 28.23], [-1.98, 4.24, 43.18], [-3.03, 2.15, 41.28], [0.11, 3.18, 41.28], [-0.94, 1.09, 39.32], [-1.98, 4.23, 37.7], [-3.03, 2.13, 35.73], [0.11, 3.18, 35.72], [-0.93, 1.09, 33.75], [-1.98, 4.2, 32.1], [-3.06, 2.16, 30.11], [0.16, 3.19, 30.17], [-0.92, 1.14, 28.24]], "relaxed_positions_A": [[-4.19, 4.19, 7.34], [-2.09, 6.28, 7.22], [-2.09, 6.28, 10.19], [-4.19, 4.19, 10.23], [-4.19, 4.19, 13.17], [-2.09, 6.28, 13.17], [-2.09, 6.28, 16.13], [-4.19, 4.19, 16.13], [-4.19, 4.19, 19.09], [-2.09, 6.28, 19.09], [-2.09, 6.27, 22.04], [-4.19, 4.19, 22.04], [-4.19, 4.19, 24.94], [-2.06, 6.26, 25.0], [-4.19, 8.37, 7.34], [-2.09, 10.46, 7.22], [-2.09, 10.47, 10.19], [-4.19, 8.37, 10.23], [-4.19, 8.37, 13.17], [-2.09, 10.47, 13.17], [-2.09, 10.47, 16.13], [-4.19, 8.37, 16.13], [-4.19, 8.37, 19.09], [-2.09, 10.47, 19.09], [-2.1, 10.47, 22.05], [-4.18, 8.37, 22.04], [-4.19, 8.37, 24.94], [-2.11, 10.44, 25.01], [-4.19, 12.56, 7.34], [-6.28, 6.28, 7.22], [-6.28, 6.28, 10.19], [4.18, 8.37, 10.23], [0.0, 0.0, 13.17], [-6.28, 6.28, 13.17], [-6.28, 6.28, 16.13], [0.0, 0.0, 16.13], [0.0, 0.0, 19.09], [-6.28, 6.28, 19.09], [-6.28, 6.28, 22.06], [0.0, 0.01, 22.04], [-8.36, 4.2, 24.94], [-6.27, 6.28, 25.07], [0.0, 4.19, 7.34], [2.09, 6.28, 7.22], [2.09, 6.28, 10.19], [-0.0, 4.19, 10.23], [0.0, 4.19, 13.17], [2.09, 6.28, 13.17], [2.09, 6.28, 16.13], [0.0, 4.19, 16.13], [0.0, 4.19, 19.09], [2.09, 6.28, 19.09], [2.1, 6.28, 22.04], [0.01, 4.19, 22.04], [0.01, 4.18, 24.94], [2.11, 6.31, 25.0], [0.0, 8.37, 7.34], [-2.09, 2.09, 7.22], [-2.09, 2.09, 10.19], [-0.0, 8.37, 10.23], [0.0, 8.37, 13.17], [-2.09, 2.09, 13.17], [-2.09, 2.09, 16.13], [0.0, 8.37, 16.13], [0.0, 8.37, 19.09], [-2.09, 2.09, 19.09], [-2.09, 2.1, 22.04], [0.0, 8.37, 22.03], [0.0, 8.38, 24.91], [-2.12, 2.11, 25.0], [-4.07, 10.51, 43.16], [-5.12, 8.42, 41.26], [-1.98, 9.45, 41.26], [-3.03, 7.36, 39.31], [-4.07, 10.5, 37.68], [-5.12, 8.41, 35.71], [-1.98, 9.45, 35.71], [-3.03, 7.36, 33.74], [-4.07, 10.5, 32.15], [-5.13, 8.39, 30.2], [-2.0, 9.46, 30.13], [-3.06, 7.36, 28.23], [-6.16, 6.32, 43.16], [-7.21, 4.23, 41.26], [-4.07, 5.27, 41.26], [-5.13, 3.18, 39.31], [-6.16, 6.31, 37.68], [-7.21, 4.22, 35.71], [-4.07, 5.26, 35.71], [-5.12, 3.17, 33.74], [-6.15, 6.29, 32.22], [-7.24, 4.27, 30.2], [-4.09, 5.28, 30.19], [-5.17, 3.23, 28.24], [0.12, 8.42, 43.16], [-0.93, 6.32, 41.26], [2.2, 7.36, 41.26], [1.15, 5.27, 39.31], [0.12, 8.4, 37.68], [-0.93, 6.31, 35.71], [2.21, 7.36, 35.71], [1.16, 5.27, 33.74], [0.12, 8.39, 32.07], [-0.94, 6.29, 30.12], [2.24, 7.39, 30.11], [1.19, 5.26, 28.22], [-1.98, 4.23, 43.16], [-3.03, 2.14, 41.26], [0.11, 3.17, 41.26], [-0.94, 1.08, 39.31], [-1.98, 4.22, 37.68], [-3.02, 2.13, 35.71], [0.12, 3.17, 35.71], [-0.93, 1.08, 33.74], [-1.98, 4.2, 32.14], [-3.05, 2.17, 30.12], [0.16, 3.2, 30.21], [-0.9, 1.16, 28.23]], "largest_force_eV_per_A": 0.038}, "notes_on_the_results": {"warnings": ["The calculated cell of InBi differs in shape from its measured one by over 5%, so the fit and the strains may not be the real crystal's."]}, "run_times": ["structure search with the learned potential PET-MAD and D3 (118 atoms): 104 s on 16 vCPUs (AMD EPYC).", "r²SCAN+rVV10 potentials and edges of a bulk crystal in our DFT code (2 atoms): 9 s on 16 vCPUs (AMD EPYC).", "HSE06 band edges of a bulk crystal in our DFT code (2 atoms): 5 s on 16 vCPUs (AMD EPYC).", "r²SCAN+rVV10 relaxation of a slab in our DFT code, 3 runs (48 to 118 atoms): 31 to 419 s each on 16 vCPUs (AMD EPYC, Intel Xeon).", "r²SCAN+rVV10 single point of a slab in our DFT code (118 atoms): 411 s on 60 vCPUs (Intel Xeon).", "r²SCAN+rVV10 single point of a slab in our DFT code, 2 runs (48 to 70 atoms): 25 to 92 s each on 16 vCPUs (AMD EPYC)."]}